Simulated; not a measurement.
{"formula": "Rh2Sn", "space_group": "Pnma", "property": "pair of antisites", "of": {"defect": "Rh and Sn on each other's sites", "charge": 0}, "method": {"name": "r²SCAN supercell, relaxed in a fixed cell", "program": "dft", "known_error": "It wasn't checked against measurement; in seven tests a larger cell changed it by up to 0.34 eV, and may change it by more where the two atoms aren't neighbours or leave their sites."}, "notes": ["Two nearby atoms of unlike elements, from among Rh and Sn, were exchanged in a ferromagnetic supercell of 48 atoms that repeats every 9.8 Å, and all atoms were relaxed in the fixed cell.", "An element's sites are numbered in the order in which the structure lists them.", "The values leave out spin–orbit coupling."], "caution": "Some of these results are doubtful; see the notes after them.", "structure": {"cell": {"a": 5.544, "b": 4.235, "c": 8.04}, "sites": [["Rh", "4c", 0.0463, 0.25, 0.2245], ["Rh", "4c", 0.1689, 0.25, 0.5694], ["Sn", "4c", 0.1907, 0.25, 0.8988]], "relaxed_in": "r²SCAN", "starting_structure": "a measured one from the Crystallography Open Database"}, "values": {"energy_to_exchange_two_nearby_atoms_eV": 2.13}, "ground_state": {"method": "r²SCAN", "program": "dft", "energy_above_hull_meV_per_atom": 0, "magnetic_order": "ferromagnetic", "kind_of_order_is_decided_in_this_method": false}, "notes_on_the_results": {"notes": ["The cheapest pair is Rh1–Sn (2.68 Å), whose exchange takes 2.13 eV.", "The mean distance to the atoms that were nearest to each site goes from 2.85 to 2.85 Å with Sn on Rh1's site (8 Rh and 4 Sn, which end at 2.63 to 3.12 Å) and from 2.75 to 2.70 Å with Rh on Sn's site (1 Sn and 9 Rh, which end at 2.62 to 2.87 Å).", "It changes the crystal's net moment by −3.84 μB. The supercell loses most of its net moment, so a lone defect's effect on the moment may be very different.", "A learned potential (PET-OMat) gave DFT its first guesses, and found no other low minimum by pushing the atoms around this pair, leaving aside any in which it goes back. Also relaxed: Rh1–Sn (2.93 Å), 0.16 eV higher; Rh1–Sn (2.74 Å), 0.19 eV higher; Rh2–Sn (2.66 Å), 0.59 eV higher; Rh2–Sn (2.64 Å), 0.77 eV higher; Rh2–Sn (2.65 Å), 0.97 eV higher. A further pair was relaxed only with that potential, which puts Rh2–Sn (2.90 Å) higher, though it can misrank them.", "The remaining notes are on the crystal's structure and ground state.", "The magnetic order is undecided, since the lowest states are too close to rank with confidence. DFT often gives a metal weak moments that the real one lacks, so this one's may not be real."]}, "run_times": {"this_property": ["The learned potential PET-OMat, relaxations of a supercell with an antisite pair (48 atoms, 7 defect positions): 24 s on 16 vCPUs (AMD EPYC).", "r²SCAN relaxation in a fixed cell, 12 runs (48 atoms, 3×3×3 k-mesh, spin-polarised): from 2.7 min (4 steps) to 7.3 min (6 steps) on 16 vCPUs (AMD EPYC), summing to 55 min.", "r²SCAN single point, 24 runs: from 23 s (12 atoms, 864 k-points, spin-polarised) to 5.2 min (48 atoms, 3×3×3 k-mesh, spin-polarised) on 16 vCPUs (AMD EPYC), summing to 69 min.", "r²SCAN single point (12 atoms, 108 k-points, spin-polarised): 20 s on 4 vCPUs (AMD EPYC).", "Together these used 33 vCPU-hours.", "Its runs, timed or not, include those on the perfect crystal."]}}